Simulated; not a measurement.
{"formula": "KLiBeF4", "space_group": "P6_3", "property": "band gap", "method": {"name": "HSE06, without phonons or spin–orbit coupling, but for the values that name the coupling", "program": "dft"}, "notes": ["HSE06's band edges were sought on its k-mesh, at points where the ground state's bands lie at or near their edges, and where its own levels pointed to a narrower gap. So a place that symmetry doesn't fix is usually taken from those bands, and is only rough.", "Coordinates of k are in the reciprocal axes of the conventional cell."], "structure": {"cell": {"a": 5.016, "c": 8.602}, "sites": [["K", "2a", 0, 0, 0], ["Li", "2b", "1/3", "2/3", 0.1949], ["Be", "2b", "1/3", "2/3", 0.8028], ["F", "2b", "1/3", "2/3", 0.9832], ["F", "6c", 0.0395, 0.6654, 0.7472]], "relaxed_in": "r²SCAN", "starting_structure": "a calculated one from the Materials Project"}, "values": {"band_gap_eV": 9.21, "gap_type": "indirect", "valence_top_at": "near k = (0, 0, 0.4)", "conduction_bottom_at": "Γ", "least_direct_gap_eV": 9.29, "least_direct_gap_at": "near k = (0, 0, 0.07)", "band_gap_with_spin_orbit_eV": 9.2}, "ground_state": {"method": "r²SCAN", "program": "dft", "energy_above_hull_meV_per_atom": 0, "band_gap_eV": 7.81, "magnetic_order": "none"}, "notes_on_the_results": {"notes": ["At their nearest, the two edges' k-points lie 0.29 Å⁻¹ apart.", "The gap with spin–orbit coupling is HSE06's, less the 0.01 eV that the coupling takes from the gap in r²SCAN on this structure."], "on_the_method": {"known_error": "In our tests on 19 halides to which it gave over 6 eV, HSE06 was 2 eV narrower than the measured gap on average."}}, "run_times": {"this_property": ["HSE06 single point with band energies (14 atoms, 48 k-points, bands at 6 k-points): 22 s on 16 vCPUs (AMD EPYC).", "r²SCAN+SOC single point with band energies (14 atoms, 75 k-points, with a search for the band edges over many further k-points): 16 s on 16 vCPUs (AMD EPYC).", "Together these used 10 vCPU-minutes.", "Of these, the runs added for a study of the band edges with spin–orbit coupling (methods run: r²SCAN+SOC) used 4.3 vCPU-minutes.", "A calculation may also rest on runs that weren't added for it."]}}